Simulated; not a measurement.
{"formula": "NbVW6", "space_group": "P4/mmm", "property": "plasma frequency and Fermi velocity", "method": {"name": "r²SCAN", "program": "The DFT code and BoltzTraP2 26.3.1", "known_error": "In our tests on 28 metals, its plasma frequencies missed the measured ones by 13% in the median and were mostly too high, most of all in the magnets Fe and FeSn, at 1.7 and 2.6 times the measured."}, "notes": ["BoltzTraP2 interpolated the bands from 6930 irreducible k-points. The sums over the Fermi surface are at 300 K, without spin–orbit coupling. The plasma frequency is Drude's, unscreened. All electrons are taken to have one mean free path λ, which isn't calculated. Correlations that make electrons heavier are left out."], "structure": {"cell": {"a": 4.467, "c": 6.327}, "sites": [["Nb", "1a", 0, 0, 0], ["V", "1d", 0.5, 0.5, 0.5], ["W", "1b", 0, 0, 0.5], ["W", "1c", 0.5, 0.5, 0], ["W", "4i", 0, 0.5, 0.2545]], "relaxed_in": "r²SCAN", "starting_structure": "a calculated one from the Open Quantum Materials Database"}, "values": {"plasma_frequency_eV": 6.8, "rms_fermi_velocity_1e5_m_per_s": 8.5, "resistivity_times_mean_free_path_1e-16_ohm_m2": 9.8, "lowest_plasma_frequency_eV": 6.76, "highest_plasma_frequency_eV": 6.89, "resistivity_times_mean_free_path_along_best_axis_1e-16_ohm_m2": 9.57, "resistivity_times_mean_free_path_along_worst_axis_1e-16_ohm_m2": 9.92}, "ground_state": {"method": "r²SCAN", "program": "dft", "energy_above_hull_meV_per_atom": 12, "magnetic_order": "none"}, "notes_on_the_results": {"notes": ["The plasma frequency is 6.76 eV in the ab plane and 6.89 along c, with a root mean square of 6.80. On their own k-mesh, these sums have 0.39 states per eV and atom at the Fermi level.", "The resistivity times λ is 9.92 × 10⁻¹⁶ Ω m² in the ab plane and 9.57 along c, with a harmonic mean of 9.80."]}, "run_times": {"this_property": ["r²SCAN single point with band energies, 2 runs (8 atoms, 392 k-points): 14 s (bands at 72 k-points) and 16 s (bands at 168 k-points) on 4 vCPUs (AMD EPYC).", "r²SCAN single point with band energies, 14 runs (8 atoms, 392 k-points): from 9 s (bands at 396 k-points) to 23 s (bands at 1,386 k-points) on 16 vCPUs (AMD EPYC), summing to 3.5 min.", "BoltzTraP2, band interpolation and Boltzmann transport, 5 runs (8 atoms): from 21 s (10 bands, 168 irreducible k-points) to 77 s (10 bands, 2,520 irreducible k-points) on 4 vCPUs (AMD EPYC), summing to 2.9 min.", "BoltzTraP2, band interpolation and Boltzmann transport (8 atoms, 10 bands, 6,930 irreducible k-points): 3.8 min on 32 vCPUs (AMD EPYC).", "Together these used 3.2 vCPU-hours."]}}